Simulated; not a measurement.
{"formula": "C16H18N2O3", "space_group": "P2_1", "property": "band gap", "method": {"name": "HSE06, without phonons or spin–orbit coupling, but for the values that name the coupling", "program": "dft", "known_error": "In our tests on crystals of molecules or rare-gas atoms, HSE06's gap was 2 to 4.6 eV narrower than our G₀W₀'s and 3.8 narrower than one measured band gap, though 0.3 above one edge of absorption."}, "notes": ["Coordinates of k are in the reciprocal axes of the conventional cell."], "values": {"band_gap_eV": 4.27, "gap_type": "direct", "valence_top_at": "zone-boundary point k = (0, 0, 0.5)", "conduction_bottom_at": "zone-boundary point k = (0, 0, 0.5)", "least_direct_gap_eV": 4.27, "band_gap_with_spin_orbit_eV": 4.27}, "structure": {"cell": {"a": 6.704, "b": 8.709, "c": 11.521, "beta": 94.07}, "sites": [["C", "2a", 0.031, 0, 0.0409], ["C", "2a", 0.026, 0.2386, 0.7821], ["C", "2a", 0.0291, 0.7649, 0.6038], ["C", "2a", 0.0399, 0.6376, 0.1348], ["C", "2a", 0.1002, 0.7805, 0.3124], ["C", "2a", 0.1765, 0.2258, 0.3534], ["C", "2a", 0.19, 0.724, 0.6967], ["C", "2a", 0.2336, 0.8246, 0.7892], ["C", "2a", 0.2321, 0.5765, 0.1491], ["C", "2a", 0.2908, 0.5841, 0.6945], ["C", "2a", 0.2946, 0.7213, 0.3269], ["C", "2a", 0.3592, 0.6188, 0.2447], ["C", "2a", 0.3739, 0.7857, 0.8788], ["C", "2a", 0.4331, 0.1988, 0.5165], ["C", "2a", 0.4322, 0.5453, 0.7842], ["C", "2a", 0.4736, 0.6458, 0.8768], ["H", "2a", 0.0074, 0.3894, 0.9996], ["H", "2a", 0.0504, 0.6966, 0.5254], ["H", "2a", 0.0484, 0.8593, 0.3768], ["H", "2a", 0.0964, 0.5445, 0.9154], ["H", "2a", 0.1575, 0.9853, 0.1044], ["H", "2a", 0.1763, 0.2848, 0.7938], ["H", "2a", 0.1557, 0.9651, 0.571], ["H", "2a", 0.1566, 0.9338, 0.7897], ["H", "2a", 0.1889, 0.2796, 0.2685], ["H", "2a", 0.1903, 0.1018, 0.343], ["H", "2a", 0.2589, 0.5062, 0.6218], ["H", "2a", 0.2862, 0.4977, 0.086], ["H", "2a", 0.3822, 0.3926, 0.421], ["H", "2a", 0.3885, 0.884, 0.45], ["H", "2a", 0.4045, 0.8643, 0.9511], ["H", "2a", 0.4171, 0.117, 0.0528], ["H", "2a", 0.5104, 0.4363, 0.7817], ["H", "2a", 0.5093, 0.5725, 0.254], ["O", "2a", 0.0215, 0.9242, 0.5771], ["O", "2a", 0.0936, 0.1063, 0.9568], ["O", "2a", 0.3912, 0.0617, 0.5369], ["N", "2a", 0.3389, 0.282, 0.4306], ["N", "2a", 0.4185, 0.7763, 0.4212]], "relaxed_in": "r²SCAN+rVV10", "starting_structure": "a measured one from the Crystallography Open Database"}, "ground_state": {"method": "r²SCAN+rVV10", "program": "dft", "energy_above_hull_meV_per_atom": 166, "band_gap_eV": 3.44, "magnetic_order": "none"}, "notes_on_the_results": {"notes": ["Spin–orbit coupling doesn't change the gap in r²SCAN on this structure, and so is taken not to change HSE06's.", "The remaining notes are on the crystal's structure and ground state.", "Its volume ends 7% smaller than in the measured structure from which it began. The calculation leaves out thermal and zero-point expansion."]}, "run_times": {"this_property": ["HSE06 single point with band energies (78 atoms, 12 k-points, bands at 6 k-points): 43 s on 32 vCPUs (Intel Xeon).", "r²SCAN single point, 2 runs (78 atoms): 24 s (18 k-points) and 44 s (72 k-points) on 16 vCPUs (Intel Xeon).", "r²SCAN single point with band energies, 2 runs (78 atoms, 18 k-points): 25 s (bands at 32 k-points) and 41 s (bands at 69 k-points) on 16 vCPUs (AMD EPYC).", "r²SCAN+SOC single point with band energies (78 atoms, 18 k-points, with a search for the band edges over many further k-points): 5.0 min on 16 vCPUs (Intel Xeon).", "Together these used 2.3 vCPU-hours.", "Of these, the runs added for a study of the band edges with spin–orbit coupling (methods run: r²SCAN, r²SCAN+SOC) used 1.9 vCPU-hours.", "A calculation may also rest on runs that weren't added for it."]}}